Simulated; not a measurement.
{"material": "amorphous Si₄₁Na₃₂Al₂₇ oxide", "family": "silicate glasses and oxynitrides", "design": {"base": "Si", "second": "Al", "second_percent": 27, "third": "Na", "third_percent": 32, "fourth": null, "fourth_percent": 0, "nitrogen": 0}, "nominal_atomic_percent": {"Al": 11.32, "Na": 13.42, "O": 58.07, "Si": 17.19}, "method": "One cell of this glass, which learned potentials quenched from the melt and DFT then relaxed. One cell's values scatter about the glass's. Springs kept the hot anions from pairing. So fast a quench leaves more disorder than a real glass has, and the composition may really crystallise or unmix. VASP then calculated the cells in r²SCAN+rVV10 at one k-point, without spin. A cell counts as relaxed if no force is over 0.15 eV/Å. A learned potential proposes how the ions follow a strain or a field, and directions in which it slides are pinned. That can leave one cell's modulus a fifth too high. The moduli are Voigt's averages, an upper bound. Neighbours are counted within 1.32 times the cation's usual distance to its three nearest anions, and their means are over the cations. The mean bond length averages each kind of bond's median. The formation energy is from the elements' crystals and molecules, whose runs had their own cutoff and k-meshes, with no correction. The electrons' responses are plain r²SCAN's. The spectrum is of independent electrons on a finer mesh, with the empty bands raised by HSE06's shift. Tauc's line is fitted where α is 30,000 to 200,000 per cm, and no gap is given where it ends well below the cells' lowest transitions. The index is at 633 nm, from ε∞ in a finite field, with that spectrum's dispersion.", "check_against_measurements": {"summary": "Against measurements on dense films and bulk glasses of oxides and oxynitrides, this method's mean error, and its root-mean-square error in a change, were: density 1% low and 5% (45 cases); Young's modulus 18% low and 21% (29 cases); index 1% high and 3% (34 cases); dielectric constant κ 3% low and 37% (76 cases); Tauc gap 13% low and 23% (31 cases, and 1 with no value). Over amorphous materials of all sorts, they were 1% high and 2% for 50 bond lengths, and 1% high and 13% for 53 coordination numbers. No formation energy or thermal conductivity was compared.", "properties": {"density": {"bar": "met", "least_change_taken_as_resolved": "12%"}, "Young's modulus": {"bar": "missed, with an error in a change of 21% (23% among films), against a bar of 11% and 64% for predicting no change", "least_change_taken_as_resolved": "26%"}, "refractive index": {"bar": "missed, with an error in a change of 4.1% among films, against a bar of 3.5% and 19% for predicting no change", "least_change_taken_as_resolved": "7%"}, "dielectric constant κ": {"bar": "missed, with an error in a change of 37% (45% among films), against a bar of 15% and 90% for predicting no change", "least_change_taken_as_resolved": "45%"}, "Tauc gap": {"bar": "missed, with an error in a change of 23%, against a bar of 9% and 39% for predicting no change", "least_change_taken_as_resolved": "26%"}, "mean bond length": {"bar": "missed, with an error in a change of 2.7% among films, against a bar of 2% and 22% for predicting no change", "least_change_taken_as_resolved": "4%"}, "mean coordination number": {"bar": "missed, with an error in a change of 13% (15% among films), against a bar of 10% and 69% for predicting no change", "least_change_taken_as_resolved": "17%"}}}, "atoms_in_the_cell": {"Al": 11, "Na": 13, "O": 57, "Si": 17}, "density_g_per_cm3": 2.49, "youngs_modulus_gpa": 52.831, "mean_coordination": 4.488, "mean_bond_length_angstrom": 1.993, "formation_energy_ev_per_atom": -2.896, "static_dielectric_constant": 6.333, "refractive_index": 1.517, "tauc_gap_ev": 6.026, "bulk_modulus_gpa": 31.574, "shear_modulus_gpa": 21.632, "electronic_dielectric_constant": 2.271, "hse06_gap_between_levels_at_gamma_ev": 5.241, "failures": [], "structure_from_the_learned_potential": {"cubic_cell_side_angstrom": 11.008, "positions_angstrom": {"Al": [[4.757, 3.191, 3.561], [3.037, 0.212, 7.365], [7.825, 5.95, 6.264], [0.771, 2.236, 2.785], [1.623, 8.374, 0.26], [6.785, 10.847, 9.045], [0.004, 6.79, 5.81], [9.304, 1.015, 0.884], [2.902, 5.823, 10.565], [8.301, 5.08, 1.519], [0.53, 10.418, 2.191]], "Na": [[0.623, 2.187, 7.232], [10.879, 3.899, 10.363], [6.396, 2.323, 0.674], [3.42, 0.191, 2.359], [10.876, 6.082, 2.717], [7.871, 9.335, 6.397], [0.094, 9.899, 8.041], [2.387, 8.543, 5.048], [1.398, 0.594, 10.587], [5.114, 8.815, 0.314], [5.9, 3.173, 7.458], [3.322, 5.645, 6.312], [3.863, 6.246, 2.374]], "O": [[6.96, 4.642, 0.453], [10.883, 1.071, 1.732], [9.083, 2.03, 10.399], [6.369, 2.811, 3.198], [10.797, 6.388, 9.365], [10.446, 3.683, 5.817], [10.97, 0.997, 8.935], [3.987, 3.919, 2.176], [9.338, 10.427, 0.223], [10.322, 10.19, 5.248], [0.798, 7.576, 7.167], [1.307, 8.545, 9.522], [7.532, 7.053, 7.654], [1.986, 3.198, 5.757], [6.293, 7.008, 10.205], [0.084, 7.858, 4.409], [3.658, 1.815, 4.039], [10.159, 9.519, 2.624], [2.334, 6.116, 8.915], [1.471, 0.164, 6.426], [2.993, 7.319, 0.481], [0.707, 3.89, 3.385], [3.542, 9.604, 6.941], [6.034, 5.138, 8.79], [3.858, 1.628, 6.74], [9.635, 5.401, 0.431], [6.415, 6.205, 5.272], [8.404, 0.17, 8.489], [4.475, 5.195, 10.895], [8.98, 7.904, 10.586], [4.415, 10.965, 0.385], [8.453, 2.264, 4.817], [9.223, 2.377, 7.577], [2.12, 2.149, 1.655], [2.069, 4.411, 0.285], [3.909, 6.968, 4.55], [9.394, 6.386, 5.841], [5.637, 8.695, 5.603], [8.749, 3.832, 2.639], [1.658, 9.909, 1.028], [3.142, 0.565, 9.086], [5.767, 1.226, 9.465], [3.935, 2.488, 10.838], [7.587, 8.934, 1.613], [4.964, 7.584, 7.934], [6.986, 9.677, 10.293], [8.4, 8.579, 4.184], [1.513, 10.384, 3.744], [6.02, 7.755, 3.195], [4.492, 3.783, 5.256], [8.166, 1.373, 2.149], [0.278, 7.361, 0.804], [6.053, 10.036, 7.7], [7.811, 4.201, 6.484], [1.16, 5.572, 5.33], [0.389, 1.533, 4.372], [8.285, 6.534, 2.478]], "Si": [[4.297, 0.98, 10.196], [5.97, 5.39, 10.456], [3.059, 3.293, 0.976], [1.103, 7.158, 8.698], [7.96, 2.557, 3.252], [0.71, 0.089, 4.983], [8.26, 9.245, 0.163], [5.018, 8.999, 7.076], [8.942, 3.13, 6.137], [5.446, 7.332, 4.688], [9.415, 1.362, 8.905], [9.994, 9.004, 4.112], [3.462, 2.53, 5.484], [7.611, 7.927, 2.863], [10.141, 6.809, 10.818], [0.788, 4.051, 4.992], [6.259, 6.801, 8.556]]}}, "structure_relaxed_by_dft": {"cubic_cell_side_angstrom": 10.98, "positions_angstrom": {"Al": [[4.744, 3.194, 3.554], [3.013, 0.212, 7.36], [7.794, 5.938, 6.253], [0.759, 2.242, 2.769], [1.635, 8.367, 0.253], [6.781, 10.817, 9.002], [10.975, 6.785, 5.785], [9.272, 0.991, 0.892], [2.906, 5.814, 10.515], [8.307, 5.044, 1.517], [0.533, 10.396, 2.19]], "Na": [[0.633, 2.221, 7.25], [10.875, 3.862, 10.314], [6.42, 2.298, 0.658], [3.424, 0.184, 2.368], [10.89, 6.073, 2.709], [7.872, 9.314, 6.395], [0.048, 9.891, 8.045], [2.352, 8.527, 5.056], [1.422, 0.636, 10.596], [5.114, 8.793, 0.334], [5.863, 3.154, 7.439], [3.313, 5.617, 6.305], [3.863, 6.249, 2.344]], "O": [[6.961, 4.617, 0.452], [10.856, 1.069, 1.72], [9.01, 2.008, 10.389], [6.353, 2.819, 3.176], [10.787, 6.366, 9.329], [10.414, 3.673, 5.814], [10.956, 1.033, 8.954], [3.964, 3.928, 2.179], [9.312, 10.386, 0.209], [10.278, 10.16, 5.245], [0.783, 7.588, 7.133], [1.303, 8.538, 9.492], [7.516, 7.053, 7.638], [1.976, 3.187, 5.744], [6.279, 6.987, 10.195], [0.078, 7.836, 4.374], [3.652, 1.812, 4.024], [10.12, 9.517, 2.613], [2.347, 6.112, 8.859], [1.442, 0.183, 6.43], [3.006, 7.312, 0.456], [0.704, 3.895, 3.37], [3.513, 9.58, 6.915], [6.019, 5.127, 8.76], [3.844, 1.622, 6.735], [9.643, 5.363, 0.433], [6.378, 6.177, 5.271], [8.413, 0.14, 8.458], [4.468, 5.167, 10.868], [8.958, 7.857, 10.55], [4.442, 10.943, 0.401], [8.415, 2.248, 4.821], [9.196, 2.361, 7.568], [2.11, 2.151, 1.641], [2.063, 4.403, 0.254], [3.866, 6.945, 4.535], [9.357, 6.388, 5.817], [5.611, 8.67, 5.572], [8.752, 3.791, 2.631], [1.669, 9.894, 1.032], [3.144, 0.557, 9.079], [5.776, 1.229, 9.437], [3.939, 2.485, 10.81], [7.546, 8.897, 1.592], [4.947, 7.577, 7.921], [6.968, 9.626, 10.23], [8.359, 8.555, 4.165], [1.502, 10.362, 3.747], [5.989, 7.697, 3.173], [4.485, 3.778, 5.253], [8.139, 1.328, 2.168], [0.291, 7.352, 0.799], [6.029, 10.032, 7.659], [7.786, 4.197, 6.49], [1.153, 5.565, 5.33], [0.367, 1.539, 4.354], [8.277, 6.506, 2.461]], "Si": [[4.307, 0.98, 10.175], [5.963, 5.364, 10.431], [3.055, 3.296, 0.967], [1.109, 7.154, 8.657], [7.94, 2.53, 3.252], [0.689, 0.1, 4.982], [8.234, 9.201, 0.146], [4.997, 8.984, 7.046], [8.912, 3.118, 6.136], [5.408, 7.298, 4.671], [9.389, 1.358, 8.898], [9.952, 8.983, 4.094], [3.453, 2.521, 5.474], [7.581, 7.891, 2.846], [10.133, 6.776, 10.788], [0.781, 4.044, 4.982], [6.243, 6.794, 8.542]]}}, "run_times": ["melt and quench on the learned potential PET-MAD-S 1.6 (with VASP's single points, to correct its pressure), 6 runs (98 to 102 atoms): 5,783 to 8,657 s each on 4 vCPUs (AMD EPYC).", "r²SCAN+rVV10 relaxation in VASP, 6 runs (98 to 102 atoms): 360 to 1,226 s each on 16 vCPUs (AMD EPYC, Intel Xeon).", "r²SCAN response to a field in VASP, 4 runs (98 to 102 atoms): 1,156 to 1,472 s each on 16 vCPUs (AMD EPYC).", "r²SCAN+rVV10 force constants in VASP, 4 runs (98 to 102 atoms): 811 to 1,302 s each on 16 vCPUs (AMD EPYC).", "r²SCAN+rVV10 elastic constants in VASP, 6 runs (98 to 102 atoms): 1,488 to 2,613 s each on 16 vCPUs (AMD EPYC, Intel Xeon).", "HSE06 levels in VASP, 4 runs (98 to 102 atoms): 139 to 195 s each on 16 vCPUs (AMD EPYC, Intel Xeon).", "r²SCAN optical spectrum in VASP, 4 runs (98 to 102 atoms): 552 to 976 s each on 16 vCPUs (AMD EPYC, Intel Xeon)."]}